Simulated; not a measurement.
{"step": "a step that breaks Hf123–O270 and Hf149–O286 and forms Hf133–O278, Hf149–O190, Hf173–O238 and O270–H292, which the search gave in place of Si–O + a free H atom → Si• + H–O", "site": "one of the stack's own Si–O bonds", "place": "1.4 Å into the amorphous SiO₂ from interface 2, the first interface of SiO₂ with HfO₂", "stack": "HfO₂/nitrided SiO₂ on Si(001)", "model": "The clean cell has 291 atoms and is 10.9 × 10.9 Å in the plane. It repeats 16 Å of Si, 6 Å of amorphous SiO₂, 11 Å of amorphous HfO₂ and 6 Å of amorphous SiO₂, with no vacuum. The cell is a periodic stack of 16 Å of Si(001), at its own r²SCAN lattice in the plane, and 11 Å of amorphous HfO₂, of about 9.5 g/cm³, with 6 Å of amorphous SiO₂ between them on each side. Each SiO₂ layer was melted with four N atoms (3.4×10¹⁴ cm⁻²) among its 14 Si, and all ended within about 2 Å of the HfO₂, bonded to both Si and Hf. The band edges are taken as the pure oxides'. The channel's two faces have 24 Si–O and 4 Si–H bonds, and 2 Si–Si between their own atoms. The film has just enough oxygen to close every shell. The learned potentials NEP89 and PET-MAD melted the film and cooled it over about 160 ps, with restraints that kept the faces' chosen bonds, the layers and a small dipole, and kept it from crystallising. It was chosen from several such quenches for a clean gap and a weak field in the channel, in r²SCAN. r²SCAN made and undid 72 defects in it, to let it settle, and relaxed its atoms and its period. A real interface has many local structures, and this is only one model.", "method": "Plane-wave PAW DFT in our DFT code, with waves that fade out about a cutoff of 510 eV and end at 561, the one k-point (¼, ¼, ¼) and 0.01 eV of Gaussian smearing. A model of springs sketched routes for this step, with its possible partners and the sides from which they meet. PET-MAD and another learned potential followed those, and proposed 2 routes. The meta-GGA r²SCAN took a single point at each one's top, and relaxed the ends of each, with all atoms free in a fixed lattice. It ran a climbing-image nudged elastic band of five inner images on 1 of them. That path dipped under an end, so it was run again from the dip. The screened hybrid HSE06 then relaxed that route's ends and band again. The values in the double range-separated hybrid HISS and the long-range corrected hybrid LC-ωPBE are single points on HSE06's structures. The values in r²SCAN+rVV10 and the GGA RPBE are single points on r²SCAN's structures. The periodic images of each stage's fitted dipole are removed by this study's own model of layered dielectrics. Every functional's start, top and end were solved with a search for lower electronic states. This is one step at one site of one model, and another mechanism can be lower. The energies have no vibrations, tunnelling or temperature.", "known_errors": "Against 10 measured activation energies of H₂'s reaction with dangling bonds and of the H's loss, with zero-point terms, HSE06 was 0.35 eV off on average (16% of their size). That missed our marks, but beat predicting no change between like cases. The others' mean misses were: HISS 0.36 eV (17%), r²SCAN 0.39 eV (18%). At the Si and Ge of a channel, its barriers counted from H₂ in the gas were on average 0.33 eV too low (21%), and its energies to free an H atom 0.48 eV too high (18%). Some of the measured barriers count from H₂ dissolved in the oxide, which could move that first error by 0.1 eV (6%) either way. Those are all in Si, SiGe, SiC or SiO₂, and no other material's, passivant's or step's energy was checked. In 162 cases drawn at random, a wider search from another seed found a top over 0.1 eV lower in r²SCAN for 11, by up to 1.05 eV (65% of its barrier). In 124 cases, VASP's r²SCAN barrier on the same structures differed by 0.01 eV on average (0.9%).", "notes": ["The path was begun for the named step, so a more direct one between these ends can be much lower.", "In HSE06 and r²SCAN the step between the relaxed ends differs from its name, as Si138–O270 is bonded at both ends.", "In HSE06 and r²SCAN the program warned that the band's images may be in different electronic states.", "In HSE06 and r²SCAN an atom over 5 Å away moves by over 0.4 Å between the ends, so the energies may include a change in the stack itself.", "In HSE06, HISS, LC-ωPBE, r²SCAN, r²SCAN+rVV10 and RPBE the end has spin or a change of bonds elsewhere in the stack. Its energy then depends on this thin cell, so no barrier or reaction energy uses it."], "conventions": "The reaction energy is the end's less the start's. Each is this route's own local minimum, with the reactants or the products side by side, and their lowest form can lie well under it. Atoms keep their numbers in the clean stack, but for added ones and the site's own H, which follow those, and z runs across the layers. Each near atom is given in one periodic image, so a bond may cross the cell's edge. An IAO charge is an atom's charge in our DFT code's intrinsic atomic orbitals.", "bonds_in_HSE06": {"broken": ["Hf123–O270", "Hf149–O286"], "formed": ["Hf133–O278", "Hf149–O190", "Hf173–O238", "O270–H292"]}, "barrier_eV": {"HSE06": 1.08, "HISS": 1.17, "LC-ωPBE": 1.3, "r²SCAN": 1.04, "r²SCAN+rVV10": 1.06, "RPBE": 0.84}, "eV over the neutral site alone and a free H atom": {"start": {"HSE06": 0.02, "HISS": 0.01, "LC-ωPBE": 0.02, "r²SCAN": -0.1, "r²SCAN+rVV10": -0.19, "RPBE": 0.17}, "top": {"HSE06": 1.1, "HISS": 1.18, "LC-ωPBE": 1.32, "r²SCAN": 0.94, "r²SCAN+rVV10": 0.87, "RPBE": 1.01}}, "agreement_of_the_functionals": {"spread_of_the_barrier": "0.46 eV, or 43% of HSE06's barrier"}, "paths": {"HSE06": {"distance_along_it_angstrom": [0.0, 0.94, 2.1, 3.01, 3.89, 4.94, 6.05], "uncorrected_energy_eV": [0.0, 0.04, 0.31, 0.62, 1.08, 0.25, 0.17], "lengths_angstrom": {"Hf123–O270": [2.49, 2.51, 2.8, 3.11, 3.2, 3.04, 3.21], "Hf133–O278": [3.26, 3.24, 3.22, 3.22, 3.22, 3.12, 2.6], "Si138–O270": [1.73, 1.72, 1.69, 1.69, 1.82, 1.86, 1.83], "Hf149–O190": [3.52, 3.48, 2.88, 2.6, 2.45, 2.56, 2.61], "Hf149–O286": [2.63, 2.69, 2.99, 3.14, 3.21, 3.17, 3.19], "Hf173–O238": [2.93, 2.93, 2.92, 2.92, 2.91, 2.81, 2.44], "O270–H292": [3.08, 2.69, 2.18, 1.64, 0.99, 0.97, 0.98]}}, "r²SCAN": {"distance_along_it_angstrom": [0.0, 0.73, 1.59, 2.35, 3.08, 4.09, 5.05], "uncorrected_energy_eV": [0.0, 0.07, 0.34, 0.59, 1.09, 0.35, 0.31], "lengths_angstrom": {"Hf123–O270": [2.46, 2.56, 2.88, 3.11, 3.18, 3.04, 3.19], "Hf133–O278": [3.29, 3.24, 3.24, 3.23, 3.22, 3.09, 2.59], "Si138–O270": [1.73, 1.72, 1.69, 1.7, 1.82, 1.86, 1.84], "Hf149–O190": [3.55, 3.31, 2.84, 2.6, 2.53, 2.61, 2.61], "Hf149–O286": [2.58, 2.76, 3.0, 3.13, 3.17, 3.13, 3.18], "Hf173–O238": [2.92, 2.91, 2.9, 2.9, 2.88, 2.75, 2.45], "O270–H292": [2.68, 2.43, 2.06, 1.59, 1.0, 0.98, 0.98]}}}, "hydrogen's_vibrations_in_r²SCAN": {"moving_atoms_with_all_others_held": ["H292"], "harmonic_modes_per_cm": {"start": [177, 295, 318], "top": ["360i", 1045, 2764], "end": [532, 1085, 3467]}, "zero_point_energy_to_add_eV": {"barrier": {"H": 0.187, "D": 0.132}, "reverse_barrier": {"H": -0.079, "D": -0.056}, "reaction_energy": {"H": 0.266, "D": 0.188}}}, "rates": {"about": "Estimates as (kT/h) exp(−barrier/kT), with any zero-point term above, and with no entropy or tunnelling. They are for atoms that already lie as at that end, so the supply of a reactant isn't in them. A barrier under 0.15 eV has none, nor has a path with no top between its ends, or an end that is held or that lies over a dip. The isotope ratio is from the harmonic partition functions of the modes above. An error of 0.1 eV is a factor of 18 at 125 °C, and of 6 at 400 °C.", "forward at 125 °C": {"log10_per_second": {"HSE06": -3.1, "HISS": -4.3, "LC-ωPBE": -5.9, "r²SCAN": -2.6, "r²SCAN+rVV10": -2.9, "RPBE": -0.1}, "spread_in_decades": 5.8, "rate_over_that_with_D_for_every_moving_H": 0.4}, "forward at 400 °C": {"log10_per_second": {"HSE06": 3.7, "HISS": 3.0, "LC-ωPBE": 2.0, "r²SCAN": 4.0, "r²SCAN+rVV10": 3.8, "RPBE": 5.5}, "spread_in_decades": 3.5, "rate_over_that_with_D_for_every_moving_H": 0.8}}, "electrons_in_HSE06": {"gap of Si, eV": 1.13, "start": {"iao_charges": {"H292": 0.01, "Si138": 1.73, "O270": -0.89}, "hirshfeld_spins": {"H292": 0.84}}, "top": {"iao_charges": {"H292": 0.4, "Si138": 1.74, "O270": -0.75}, "hirshfeld_spins": {"Hf123": 0.52}, "localised orbitals over the valence edge of Si": [{"eV": 1.2, "spin": "up", "filling": 1.0, "largest_shares": {"Hf123": 0.4, "H292": 0.14, "O232": 0.06}}]}, "end": {"iao_charges": {"H292": 0.46, "Si138": 1.73, "O270": -0.76}, "hirshfeld_spins": {"Hf274": 0.28, "Hf205": 0.23, "Hf240": 0.2}}}, "ends_in_HSE06": {"start": [{"atom": "H292", "bonds_angstrom": {}}, {"atom": "Si138", "bonds_angstrom": {"O139": 1.602, "O132": 1.627, "N254": 1.652, "O270": 1.728}, "bond_angles_degrees": [97.4, 104.2, 108.0, 113.3, 114.0, 117.5]}, {"atom": "O270", "bonds_angstrom": {"Si147": 1.624, "Si138": 1.728, "Hf123": 2.488}, "bond_angles_degrees": [89.4, 122.7, 131.5]}], "end": [{"atom": "H292", "bonds_angstrom": {"O270": 0.976}}, {"atom": "Si138", "bonds_angstrom": {"O139": 1.594, "O132": 1.61, "N254": 1.641, "O270": 1.835}, "bond_angles_degrees": [94.5, 100.9, 105.0, 116.3, 116.8, 117.7]}, {"atom": "O270", "bonds_angstrom": {"H292": 0.976, "Si147": 1.739, "Si138": 1.835}, "bond_angles_degrees": [109.0, 110.4, 120.5]}]}, "near_atoms_in_HSE06_angstrom": {"start": {"H292": [0.51, -1.96, 0.85], "O270": [-0.43, 0.78, -0.19], "Si138": [-0.26, 1.38, -1.8], "Si147": [-1.83, 0.86, 0.63], "O134": [2.5, -0.01, -0.78], "Hf123": [1.85, 1.63, 0.34], "O139": [0.17, 0.1, -2.66], "N254": [0.99, 2.42, -1.51], "O227": [-2.31, -0.5, 1.39], "O200": [1.12, 1.5, 2.29], "O246": [-1.82, 2.07, 1.71], "O286": [-3.06, 1.0, -0.42], "O132": [-1.68, 2.03, -2.25], "O259": [-1.08, -3.39, -1.14], "O252": [-3.17, -1.72, -1.25], "O158": [1.21, -1.23, 3.68], "Si120": [1.1, -0.4, -3.88], "Si212": [-3.1, 2.32, -1.46], "Si125": [1.13, 4.02, -1.04], "Si236": [-2.68, -3.22, -0.88], "Hf149": [-3.97, -1.29, 0.49], "O190": [3.53, -2.22, 0.32], "O284": [2.45, -4.59, 0.87], "O105": [1.93, 0.83, -4.49], "O183": [-0.42, -4.65, 1.95], "H101": [-2.79, 1.41, -4.61], "Hf173": [0.04, 2.0, 7.72], "Hf133": [-1.5, 5.26, 7.54], "O238": [-1.25, 4.14, 9.25], "O278": [-3.83, 3.75, 9.26]}, "top, those over 0.1 Å from the start": {"H292": [0.0, 0.0, 0.0], "O270": [-0.81, 0.42, -0.39], "Si147": [-2.15, 0.78, 0.59], "O134": [2.5, -0.23, -0.54], "Hf123": [2.0, 1.68, 0.49], "N254": [0.85, 2.38, -1.27], "O227": [-2.61, -0.55, 1.36], "O246": [-1.85, 1.97, 1.64], "O286": [-3.21, 1.16, -0.54], "O132": [-1.69, 2.01, -2.36], "O252": [-3.23, -1.71, -1.08], "Si212": [-3.1, 2.4, -1.6], "Hf149": [-4.29, -1.64, 0.6], "O190": [4.24, -2.25, 0.42], "O284": [2.28, -4.16, 0.98]}, "end, those over 0.1 Å from the start": {"H292": [-0.87, -0.56, -0.67], "O270": [-0.81, 0.38, -0.42], "Si138": [-0.34, 1.37, -1.89], "Si147": [-2.18, 0.83, 0.56], "O134": [2.44, -0.13, -0.59], "Hf123": [2.0, 1.68, 0.44], "N254": [0.8, 2.36, -1.24], "O227": [-2.63, -0.49, 1.34], "O246": [-1.8, 2.03, 1.55], "O286": [-3.24, 1.21, -0.56], "O132": [-1.72, 2.05, -2.39], "O252": [-3.11, -1.61, -1.07], "Si212": [-3.14, 2.46, -1.62], "Hf149": [-4.26, -1.59, 0.59], "O190": [4.09, -2.17, 0.43], "O284": [2.47, -4.43, 0.87], "Hf173": [0.13, 2.12, 7.93], "Hf133": [-1.53, 5.14, 7.68], "O238": [-0.85, 3.91, 9.26], "O278": [-3.41, 3.96, 9.03]}}, "other_routes_in_r²SCAN": ["Its start had the H atom bonded to the stack, and not free."], "run_times": ["r²SCAN relaxation in our DFT code (291 atoms): 240 s on 16 vCPUs (AMD EPYC).", "r²SCAN single point with a search for lower states in our DFT code, 4 runs (291 to 292 atoms): 228 to 1,262 s each on 32 vCPUs (AMD EPYC).", "sketches of the reaction's routes from a model of springs: 4 s on 2 vCPUs (AMD EPYC).", "searches for saddles and their ends with a learned potential, and not DFT (292 atoms): 25 s on one shared H100.", "r²SCAN single point in our DFT code, 2 runs (292 atoms): 193 to 1,044 s each on 16 vCPUs (AMD EPYC).", "r²SCAN relaxation of a reaction's end in our DFT code, 6 runs (292 atoms): 347 to 1,738 s each on 16 vCPUs (AMD EPYC, Intel Xeon, Intel Xeon 6975P-C).", "search of the reaction's routes with the learned potential PET-MAD (292 atoms): 743 s on 16 vCPUs (AMD EPYC).", "r²SCAN elastic band in our DFT code, 2 runs (292 atoms): 5,731 to 7,831 s each on 32 vCPUs (AMD EPYC).", "HSE06 relaxation in our DFT code (291 atoms): 523 s on 32 vCPUs (AMD EPYC).", "HSE06 single point with a search for lower states in our DFT code (291 atoms): 76 s on one H200.", "HSE06 relaxation of a reaction's end in our DFT code, 2 runs (292 atoms): 48 to 57 s each on one H100.", "HSE06 elastic band in our DFT code (292 atoms): 1,119 s on one H100.", "HSE06 single point with a search for lower states in our DFT code, 3 runs (292 atoms): 69 to 118 s each on one H100.", "HISS single point with a search for lower states in our DFT code, 3 runs (292 atoms): 93 to 144 s each on one H100.", "HISS single point with a search for lower states in our DFT code (291 atoms): 112 s on one H200.", "RPBE single point with a search for lower states in our DFT code, 3 runs (292 atoms): 147 to 1,801 s each on 32 vCPUs (AMD EPYC, Intel Xeon).", "RPBE single point with a search for lower states in our DFT code (291 atoms): 13 s on one H100.", "r²SCAN+rVV10 single point with a search for lower states in our DFT code, 3 runs (292 atoms): 183 to 1,078 s each on 32 vCPUs (AMD EPYC).", "r²SCAN+rVV10 single point with a search for lower states in our DFT code (291 atoms): 27 s on one H100.", "LC-ωPBE single point with a search for lower states in our DFT code, 3 runs (292 atoms): 151 to 405 s each on one H100.", "LC-ωPBE single point with a search for lower states in our DFT code (291 atoms): 7,954 s on 60 vCPUs (Intel Xeon).", "r²SCAN displacements of hydrogen in our DFT code, which needed a larger machine: 697 s on 16 vCPUs (Intel Xeon).", "r²SCAN displacements of hydrogen in our DFT code (292 atoms): 349 s on 32 vCPUs (AMD EPYC).", "r²SCAN displacements of hydrogen in our DFT code, 2 runs (292 atoms): 979 to 1,970 s each on 16 vCPUs (Intel Xeon 6975P-C)."]}